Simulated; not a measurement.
{"formula": "ZrZn2", "space_group": "Fd-3m", "property": "phonon spectrum", "method": {"name": "harmonic phonons by finite displacements in r²SCAN", "program": "Our DFT code for the forces and phonopy 4.13 for the interpolation, with our own scripts for the force constants and sums", "known_error": "In our tests on crystals that r²SCAN makes magnetic metals, the highest optical frequency at Γ, without any longitudinal shift, was typically 4% from the measured one and at worst 19% (12 crystals), but it gave a stable ferromagnet (hcp Co) a large imaginary mode in two programs."}, "notes": ["The force constants are from frozen waves at 6 distinct wavevectors, on a superlattice that is at least 14 Å across.", "The electrons are smeared by 0.15 eV, which weakens any anomaly that comes from the Fermi surface.", "The sums over the modes are given whether or not the crystal survives to each temperature, and leave out anharmonicity, thermal expansion, the electrons' part and the spins' part.", "The k-points can move a metal's low modes far: in our tests a denser mesh raised one by half in one metal, and made a large imaginary one real in another.", "The spectrum is that of this magnetic state, and weak moments that the real metal lacks could hide an instability.", "An instability that the Fermi surface causes between the calculated wavevectors could be missed, as could a weak one to a uniform strain.", "The Debye temperature is that of a Debye spectrum with the same mean frequency, and can lie far from the usual one, which rests on the sound waves.", "The dispersion's lines are in the reciprocal axes of the conventional cell, and run from Γ up to the wave that doubles the primitive cell. A point with * is interpolated, which is least sure for the lowest branches, and can make a real mode imaginary.", "The remaining notes are on the crystal's structure and ground state.", "r²SCAN can give a metal moments that are too large, or that the real one lacks, and can choose the wrong order."], "values": {"has_imaginary_modes": false, "highest_frequency_cm-1": 264, "optical_frequencies_at_gamma_cm-1": [116, 116, 116, 155, 155, 155, 157, 157, 157, 164, 164, 202, 202, 202, 264], "frequencies_at_zone_boundary_cm-1": {"L": [102, 102, 109, 109, 115, 132, 132, 141, 158, 158, 160, 160, 161, 165, 176, 194, 194, 243], "X": [111, 111, 121, 121, 134, 134, 138, 138, 140, 140, 156, 156, 175, 175, 181, 181, 218, 218]}, "dispersion_cm-1": {"(ζ, 0, 0)": {"ζ = 0": [0, 0, 0, 116, 116, 116, 155, 155, 155, 157, 157, 157, 164, 164, 202, 202, 202, 264], "ζ = 1/4*": [36, 36, 59, 117, 117, 118, 147, 151, 152, 152, 160, 160, 162, 175, 200, 200, 201, 261], "ζ = 1/2": [68, 68, 111, 119, 119, 124, 141, 142, 148, 148, 155, 160, 160, 183, 193, 193, 202, 251], "ζ = 3/4*": [96, 96, 120, 120, 130, 137, 141, 142, 142, 146, 152, 158, 158, 185, 185, 185, 206, 235], "ζ = 1": [111, 111, 121, 121, 134, 134, 138, 138, 140, 140, 156, 156, 175, 175, 181, 181, 218, 218]}, "(ζ, ζ, 0)": {"ζ = 0": [0, 0, 0, 116, 116, 116, 155, 155, 155, 157, 157, 157, 164, 164, 202, 202, 202, 264], "ζ = 1/4*": [49, 50, 81, 117, 118, 120, 143, 146, 147, 151, 159, 160, 167, 175, 197, 198, 200, 258], "ζ = 1/2": [89, 90, 118, 118, 124, 130, 132, 139, 142, 149, 152, 164, 165, 181, 185, 193, 198, 241], "ζ = 3/4*": [112, 116, 117, 122, 122, 122, 134, 136, 137, 141, 163, 169, 172, 179, 182, 183, 207, 225], "ζ = 1": [111, 111, 121, 121, 134, 134, 138, 138, 140, 140, 156, 156, 175, 175, 181, 181, 218, 218]}, "(ζ, ζ, ζ)": {"ζ = 0": [0, 0, 0, 116, 116, 116, 155, 155, 155, 157, 157, 157, 164, 164, 202, 202, 202, 264], "ζ = 1/8*": [32, 32, 51, 116, 117, 117, 149, 149, 151, 155, 155, 160, 169, 169, 200, 200, 201, 262], "ζ = 1/4*": [61, 61, 96, 116, 121, 121, 139, 139, 146, 155, 155, 163, 171, 171, 197, 197, 199, 255], "ζ = 3/8*": [85, 85, 116, 120, 120, 132, 132, 133, 145, 155, 155, 165, 166, 166, 189, 195, 195, 247], "ζ = 1/2": [102, 102, 109, 109, 115, 132, 132, 141, 158, 158, 160, 160, 161, 165, 176, 194, 194, 243]}}, "density_of_states": {"bin_width_cm-1": 20, "percent_of_modes": [0, 0, 1, 2, 4, 15, 22, 16, 17, 14, 3, 3, 2, 0]}, "mean_frequency_cm-1": 151, "mean_frequency_by_element_cm-1": {"Zr": 147, "Zn": 153}, "debye_temperature_of_the_mean_frequency_K": 289, "widest_gap_cm-1": 0, "zero_point_energy_meV_per_atom": 28.0, "vibrational_free_energy_meV_per_atom": {"50 K": 28, "100 K": 24, "200 K": 5, "298 K": -26, "600 K": -163, "1000 K": -404}, "vibrational_entropy_J_per_K_mol_atoms": {"50 K": 2.6, "100 K": 11.1, "200 K": 25.1, "298 K": 34.4, "600 K": 51.4, "1000 K": 64.0}, "isochoric_heat_capacity_J_per_K_mol_atoms": {"50 K": 7.1, "100 K": 17.1, "200 K": 22.5, "298 K": 23.8, "600 K": 24.7, "1000 K": 24.8}, "isochoric_specific_heat_at_298_K_J_per_g_K": 0.322, "mean_on_site_force_constant_N_per_m": {"Zr": 120, "Zn": 97}, "rms_displacement_along_one_axis_at_298_K_Å": {"Zr": 0.07, "Zn": 0.081}, "rms_displacement_along_one_axis_at_0_K_Å": {"Zr": 0.037, "Zn": 0.043}}, "measured": ["Measured: Debye temperature 340 K (single crystal, calorimetric, T^3 term of the specific heat below 7 K).", "Measured: Debye temperature 327 K (cubic Laves, MgCu2 type, calorimetric, low-temperature heat capacity)."], "structure": {"origin_choice": 2, "cell": {"a": 7.354}, "sites": [["Zr", "8a", 0.125, 0.125, 0.125], ["Zn", "16d", 0.5, 0.5, 0.5]], "relaxed_in": "r²SCAN", "starting_structure": "a measured one from the Crystallography Open Database"}, "ground_state": {"method": "r²SCAN", "program": "our DFT code", "energy_above_hull_meV_per_atom": 0, "magnetic_order": "ferromagnetic"}, "notes_on_the_results": {"notes": ["The zone's boundary is listed only where a wave doubles the cell. The softest mode there has 89% of its kinetic energy on Zn and 11% on Zr, and moves the atoms mostly across the wavevector. Zn moves furthest.", "The spectrum has no gap wider than 6 cm⁻¹.", "The forces are those of its calculated ferromagnetic order at 0 K.", "The remaining notes are on the crystal's structure and ground state.", "Only estimates put some other structures of this formula higher, so one may still be lower. They rest partly on stored DFT results in our DFT code's r²SCAN and VASP's r²SCAN, shifted by a fit to the scale of our DFT code's r²SCAN, and partly on a structure that a learned potential relaxed, and DFT didn't."]}, "run_times": {"this_property": ["Our DFT code, r²SCAN single point (6 atoms, 1,024 k-points, spin-polarised): 27 s on 4 vCPUs (Intel Xeon).", "Our DFT code, r²SCAN single point, 14 runs (spin-polarised): from 73 s (6 atoms, 1,024 k-points) to 8.0 min (24 atoms, 256 k-points) on 16 vCPUs (Intel Xeon), summing to 51 min.", "phonopy, phonon spectrum and thermal properties from given force constants (6 atoms): 2 s on 4 vCPUs (Intel Xeon).", "phonopy, phonon density of states from given force constants (6 atoms): 3 s on 4 vCPUs (Intel Xeon).", "phonopy, phonon dispersion from given force constants (6 atoms): 2 s on 4 vCPUs (Intel Xeon).", "Together these used 14 vCPU-hours."]}}